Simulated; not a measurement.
{"formula": "LiVRhGa", "space_group": "F-43m", "property": "band gap", "method": {"name": "HSE06, without phonons or spin–orbit coupling, but for the values that name the coupling", "program": "dft", "known_error": "In our tests on 13 compounds of Ru, Rh or Os without moments, to which it gave under 2.3 eV, HSE06's gap was always wider than the measured one, by 0.35 eV on average."}, "structure": {"cell": {"a": 5.923}, "sites": [["Li", "4a", 0, 0, 0], ["V", "4c", 0.25, 0.25, 0.25], ["Rh", "4b", 0.5, 0.5, 0.5], ["Ga", "4d", 0.75, 0.75, 0.75]], "relaxed_in": "r²SCAN", "starting_structure": "a calculated one from the Open Quantum Materials Database"}, "values": {"band_gap_eV": 1.03, "gap_type": "indirect, but nearly direct", "valence_top_at": "W", "conduction_bottom_at": "X", "least_direct_gap_eV": 1.04, "least_direct_gap_at": "W", "band_gap_with_spin_orbit_eV": 1.01}, "ground_state": {"method": "r²SCAN", "program": "dft", "energy_above_hull_meV_per_atom": 13, "band_gap_eV": 0.37, "magnetic_order": "none"}, "notes_on_the_results": {"notes": ["The gap with spin–orbit coupling is HSE06's, less the 0.02 eV that the coupling takes from the gap in r²SCAN on this structure."]}, "run_times": {"this_property": ["HSE06 single point with band energies (4 atoms, 7×7×7 k-mesh, bands at 5 k-points): 15 s on 16 vCPUs (Intel Xeon).", "r²SCAN+SOC single point with band energies (4 atoms, 7×7×7 k-mesh, with a search for the band edges over many further k-points): 11 s on 4 vCPUs (Intel Xeon).", "Together these used 4.7 vCPU-minutes.", "Of these, the runs added for a study of the band edges with spin–orbit coupling (methods run: r²SCAN+SOC) used 44 vCPU-seconds.", "A calculation may also rest on runs that weren't added for it."]}}